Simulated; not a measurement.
{"formula": "CsBr", "space_group": "Pm-3m", "property": "sound speeds, the Debye temperature, and rough estimates of the thermal conductivity", "method": {"name": "Christoffel's equation for sound, starting from the crystal as relaxed in PBE+D3", "program": "dft", "run_in": "PBE+D3", "by_quantity": ["Debye temperature, longitudinal speed of sound, transverse speed of sound: PBE+D3, from the elastic constants"], "in_general": "The elastic constants, from strained cells in the ground state's own method, give the speeds and the Debye temperature. Cahill's model gives the conductivity of a glass, and Slack's formula a rough one for the crystal, with no scattering calculated and the anharmonicity guessed from Poisson's ratio. In our test on 51 measured crystals, with r²SCAN's elastic constants, Slack's was typically off by a factor of 2.6, either way. The ground state's own program gives the stresses. Our own scripts fit the elastic constants to them, and apply the published formulas."}, "structure": {"cell": {"a": 4.304}, "sites": [["Cs", "1a", 0, 0, 0], ["Br", "1b", 0.5, 0.5, 0.5]], "relaxed_in": "PBE+D3", "starting_structure": "a measured one from the Crystallography Open Database"}, "values": {"longitudinal_sound_speed_of_a_polycrystal_in_km/s": 2.44, "shear_sound_speed_of_a_polycrystal_in_km/s": 1.41, "Debye_mean_of_the_sound_speeds_in_km/s": 1.55, "highest_sound_speed_in_any_direction_in_km/s": 2.58, "lowest_sound_speed_in_any_direction_in_km/s": 1.3, "acoustic_impedance_of_a_polycrystal_in_MRayl": 10.8, "Debye_temperature_from_the_elastic_constants_in_K": 136, "least_lattice_thermal_conductivity_at_300_K_by_Cahill's_model_in_W/(m_K)": 0.25, "lattice_thermal_conductivity_at_300_K_by_Slack's_formula_in_W/(m_K)": 2.7}, "notes_on_the_results": {"notes": ["Sound, from the elastic constants by the DFT code's PBE+D3: in a polycrystal 2.44 km/s lengthwise and 1.41 in shear, from a bulk modulus of 14.7 GPa, a shear modulus of 8.8 GPa and a density of 4.43 g/cm³. Its acoustic impedance is 10.8 MRayl.", "The three waves' speeds in km/s are 2.58, 1.30 and 1.30 along a. Over all directions they range from 1.30 to 2.58.", "Debye temperature: 136 K, from a mean speed of 1.55 km/s, which is over the single crystal's directions and weights the slowest waves most.", "Cahill's model gives 0.25 W/(m K) at 300 K for the conductivity that its lattice would have as a glass, which is roughly the least that it could have.", "Slack's formula gives 2.7 W/(m K) at 300 K, for 2 atoms in the primitive cell and a Grüneisen parameter of 1.50, which is only guessed from Poisson's ratio, 0.25. No scattering of phonons was calculated."]}, "run_times": {"this_calculation": ["PBE+D3 relaxation in a fixed cell for the elastic constants, 2 runs (2 atoms, 256 k-points, 1 step): 2 s each on 4 vCPUs (Intel Xeon)."]}}